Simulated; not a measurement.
{"formula": "Cu3Ta7O19", "space_group": "P6_3/m", "property": "lattice thermal conductivity", "of": {"temperature_K": 300}, "method": {"name": "harmonic phonons by finite displacements in r²SCAN", "program": "Our DFT code for the forces and phonopy 4.13 for the interpolation, with our own scripts for the force constants and sums", "known_error": "In our tests of r²SCAN, 11 of 136 crystals with a measured structure had an imaginary mode, and in 7 crystals whose lowest mode was at 20i to 73i cm⁻¹, VASP's lay within 9 cm⁻¹ of it."}, "notes": ["The values leave out spin–orbit coupling.", "The remaining notes are on the crystal's structure and ground state.", "r²SCAN binds monovalent Cu in oxides too weakly against divalent Cu and the metal, by about 0.1 eV for each Cu atom in our test against measurement. So it makes Cu₂O unstable against CuO and Cu, though the real one is stable.", "r²SCAN puts Cu's and Ag's filled d levels too high, so such a compound's gap is typically 0.8 to 1.5 eV too narrow, and can close."], "caution": "Some of these results are doubtful; see the notes after them.", "structure": {"cell": {"a": 6.229, "c": 20.213}, "sites": [["Cu", "6g", 0.5, 0, 0], ["Ta", "2b", 0, 0, 0], ["Ta", "12i", 0.0295, 0.3354, 0.1566], ["O", "4e", 0, 0, 0.1623], ["O", "4f", "1/3", "2/3", 0.1376], ["O", "6h", 0.0749, 0.362, 0.25], ["O", "12i", 0.029, 0.2773, 0.0563], ["O", "12i", 0.0855, 0.4196, 0.6543]], "relaxed_in": "r²SCAN", "starting_structure": "a calculated one from the Materials Project"}, "values": {"conductivity_W_per_m_K": null}, "ground_state": {"method": "r²SCAN", "program": "our DFT code", "energy_above_hull_meV_per_atom": 20, "magnetic_order": "none"}, "notes_on_the_results": {"notes": ["No conductivity was calculated, since the Boltzmann equation needs every phonon to be real.", "There are imaginary modes at 1 of the 5 wavevectors that were calculated. The lowest calculated mode is 27i cm⁻¹ at K. It has 83% of its kinetic energy on Ta and 16% on O, and moves the atoms mostly perpendicular to c. O moves furthest. So the crystal would distort at 0 K, unless zero-point motion prevents it. Heat can make such a structure stable, which harmonic phonons can't show."]}, "run_times": {"this_property": ["Our DFT code, r²SCAN single point, 170 runs: from 26 s (58 atoms, 54 k-points) to 6.5 min (174 atoms, 18 k-points) on 16 vCPUs (AMD EPYC), summing to 11 h.", "Our DFT code, r²SCAN DFPT permittivity and Born charges with their ground state (58 atoms, 50 k-points, further k-points of its own for the field's response): 3.5 min on 16 vCPUs (AMD EPYC).", "phonopy, phonon spectrum and thermal properties from given force constants (58 atoms): 26 s on 4 vCPUs (AMD EPYC).", "phonopy, phonon density of states from given force constants (58 atoms): 10 s on 4 vCPUs (AMD EPYC).", "Together these used 172 vCPU-hours."]}}